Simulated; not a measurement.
{"formula": "Ba2CaReO6", "space_group": "P-1", "property": "effective masses", "method": {"name": "r²SCAN without spin–orbit coupling or phonons, as the bare bands' conductivity masses, averaged over each edge's carriers at 300 K", "program": "The DFT code and BoltzTraP2 26.3.1", "known_error": "Our tests don't cover masses that fail their checks, or that are from a gap under 0.1 eV."}, "notes": ["Carrier masses, by BoltzTraP2 on the DFT code's bands in r²SCAN without spin–orbit coupling, whose gap is 0.09 eV. They are averaged over the carriers in all of a band edge's valleys at 300 K, with one relaxation time. The figures in these notes are only a guide, and aren't given as values.", "The remaining notes are on the crystal's structure and ground state.", "The crystal's structure is within 0.1 Å of space group R-3.", "The ground state's two gaps alone don't show whether spin–orbit coupling has inverted the bands.", "The magnetic orders were compared without spin–orbit coupling, which is strong on Re, and can change which is lowest.", "r²SCAN can choose the wrong magnetic order, or give one to a crystal that really has none."], "caution": "Some of these results are doubtful; see the notes after them.", "values": {"electron_mass_mₑ": null, "hole_mass_mₑ": null}, "structure": {"cell": {"a": 5.902, "b": 5.903, "c": 5.905, "alpha": 60.42, "beta": 60.38, "gamma": 60.36}, "sites": [["Ba", "2i", 0.2501, 0.2501, 0.2503], ["Ca", "1a", 0, 0, 0], ["Re", "1h", 0.5, 0.5, 0.5], ["O", "2i", 0.2517, 0.2912, 0.7331], ["O", "2i", 0.2704, 0.7508, 0.7061], ["O", "2i", 0.2903, 0.7276, 0.2528]], "relaxed_in": "r²SCAN", "starting_structure": "a measured one from the Crystallography Open Database"}, "ground_state": {"method": "r²SCAN", "program": "dft", "energy_above_hull_meV_per_atom": 0, "magnetic_order": "antiferromagnetic", "kind_of_order_is_decided_in_this_method": false}, "notes_on_the_results": {"notes": ["Electrons: 0.90 mₑ at 23° from a, 2.45 at 28° from the normal to the ac plane and 4.41 at 3° from the normal to the ab plane, with a harmonic mean of 1.72. Their density-of-states mass, with all bands and valleys, is 3.91 mₑ. At the edge's own wavevector, the next band of its spin lies 0.33 eV higher. Among the states within 0.1 eV of the edge, that vertical distance falls to zero.", "Holes: 0.91 mₑ at 30° from a, 1.81 at 35° from the normal to the ac plane and 3.96 at 4° from the normal to the ab plane, with a harmonic mean of 1.57. Their density-of-states mass, with all bands and valleys, is 4.08 mₑ. At the edge's own wavevector, the next band of its spin lies 2.87 eV lower. Among the states within 0.1 eV of the edge, that vertical distance falls to about 2.55 eV.", "The magnetic cell is twice as large as the crystal's primitive cell. That folds the bands, so the next band can be the same one, brought from another wavevector.", "With a gap under 0.1 eV the masses are unsure, since a slight error in the levels could close it, or change a light mass greatly.", "The remaining notes are on the crystal's structure and ground state.", "The crystal's relaxation began in space group I4/m with 10 atoms in the primitive cell, and didn't keep that symmetry.", "Without a U, the gap in r²SCAN of a compound with moments on an open d shell can be several times too narrow."]}, "run_times": {"this_property": ["r²SCAN single point with band energies, 6 runs (20 atoms, 288 k-points, spin-polarised): from 35 s (bands at 2 k-points) to 80 s (bands at 320 k-points) on 16 vCPUs (AMD EPYC), summing to 5.7 min.", "BoltzTraP2, band interpolation and Boltzmann transport (20 atoms, 8 bands, 617 irreducible k-points): 14 s on 4 vCPUs (AMD EPYC).", "Together these used 92 vCPU-minutes."]}}